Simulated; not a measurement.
{"formula": "Ag2SnSe2S", "space_group": "Cmc2_1", "property": "surface energy and band edges", "of": {"face": "(1 0 0)", "termination": "Se, with Ag at 0.29 Å beneath it as cut"}, "method": {"name": "r²SCAN+rVV10 on a slab, with HSE06 for the band edges that are marked so", "program": "dft", "known_error": "In our tests on ten faces, ionisation energies were on average 0.4 eV off in HSE06 and 0.8 in r²SCAN, and up to 1.1 and 1.7 too low (MgO), and seven faces' affinities 0.3 and 0.4 eV off on average, and up to 0.9 and 1.2; the surface energy is untested."}, "notes": ["The cut breaks 8.0 Ag–Se (2.71 Å) bonds per nm², for the two new faces together.", "The slab is bare and stoichiometric. A learned potential (PET-OMat) chose its cut and starting positions, from which r²SCAN+rVV10 relaxed it, with its middle held. A reconstruction may have been missed.", "The values leave out spin–orbit coupling.", "The remaining notes are on the crystal's structure and ground state.", "r²SCAN+rVV10 puts Cu's and Ag's filled d levels too high, so such a compound's gap is typically 0.6 to 1.1 eV too narrow, and can close."], "structure": {"cell": {"a": 12.493, "b": 7.324, "c": 6.826}, "sites": [["Ag", "8b", 0.1465, 0.1598, 0], ["Sn", "4a", 0, 0.3315, 0.4779], ["Se", "8b", 0.1699, 0.178, 0.3801], ["S", "4a", 0, 0.3517, 0.8466]], "relaxed_in": "r²SCAN+rVV10", "starting_structure": "a calculated one from the Alexandria database", "slab": {"atoms": 36, "thickness_A": 18.7, "surface_cell": {"a": 6.83, "b": 7.32, "gamma": 90.0}}}, "values": {"surface_energy_J_per_m2": 0.25, "ionisation_energy_eV": 5.5, "electron_affinity_eV": 5.27, "ionisation_energy_hse06_eV": 5.85, "electron_affinity_hse06_eV": 5.03, "gap_at_face_eV": 0.23, "tensile_surface_stress_averaged_over_directions_N_per_m": 0.1, "outer_atoms_move_out_from_slab_middle_A": {"Se": 0.03}}, "ground_state": {"method": "r²SCAN+rVV10", "program": "dft", "energy_above_hull_meV_per_atom": 39, "magnetic_order": "none"}, "run_times": {"this_property": ["The learned potential PET-OMat, first guess at the structure, which DFT may not use (12 atoms): 9 s on 4 vCPUs (Intel Xeon).", "The learned potential PET-OMat, screening and relaxations of candidate slabs, 3 runs (at most 128 atoms): from 67 s (1 face) to 4.8 min (12 faces) on 16 vCPUs (AMD EPYC), summing to 7.2 min.", "r²SCAN+rVV10 relaxation in a fixed cell (24 atoms, 16 k-points, cell with vacuum, 5 steps): 2.3 min on 16 vCPUs (Intel Xeon).", "r²SCAN+rVV10 relaxation in a fixed cell (36 atoms, 16 k-points, cell with vacuum, 4 steps): 5.4 min on 4 vCPUs (AMD EPYC).", "r²SCAN+rVV10 single point, 3 runs: from 24 s (12 atoms, 120 k-points) to 78 s (36 atoms, 20 k-points, cell with vacuum) on 4 vCPUs, summing to 2.9 min.", "r²SCAN+rVV10 single point with band energies, 2 runs: 43 s (12 atoms, 64 k-points, bands at 1 k-point) and 3.6 min (36 atoms, 20 k-points, bands at 16 k-points, cell with vacuum) on 4 vCPUs (Intel Xeon).", "HSE06 single point with band energies, 2 runs (12 atoms, 60 k-points): 39 s (bands at 1 k-point) and 2.6 min (bands at 5 k-points) on 16 vCPUs.", "HSE06 single point (12 atoms, 60 k-points): 3.2 min on 16 vCPUs (Intel Xeon).", "r²SCAN+rVV10 single point with band energies (12 atoms, 60 k-points, bands at 1 k-point): 21 s on 4 vCPUs (AMD EPYC).", "r²SCAN+rVV10 single point with band energies (36 atoms, 20 k-points, bands at 16 k-points, cell with vacuum): 75 s on 16 vCPUs (AMD EPYC).", "r²SCAN+rVV10 single point, 3 runs: from 37 s (24 atoms, 9 k-points, cell with vacuum) to 53 s (12 atoms, 150 k-points) on 4 vCPUs (AMD EPYC), summing to 2.3 min.", "r²SCAN+rVV10 single point, 4 runs (cell with vacuum): from 25 s (24 atoms, 20 k-points) to 32 s (36 atoms, 20 k-points) on 16 vCPUs (AMD EPYC), summing to 1.8 min.", "HSE06 single point (24 atoms, 9 k-points, cell with vacuum): 83 s on 16 vCPUs (AMD EPYC).", "r²SCAN+rVV10 relaxation in a fixed cell, 4 runs (cell with vacuum): from 54 s (36 atoms, 8 k-points, 8 steps) to 86 s (24 atoms, 16 k-points, 12 steps) on 16 vCPUs (AMD EPYC), summing to 4.6 min.", "Together these used 7.7 vCPU-hours.", "These runs were for 4 cuts of its faces together."]}}